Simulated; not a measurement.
{"formula": "MgZn2Ga5", "space_group": "Immm", "property": "plasma frequency and Fermi velocity", "method": {"name": "r²SCAN", "program": "The DFT code and BoltzTraP2 26.3.1", "known_error": "In our tests on 28 metals, its plasma frequencies missed the measured ones by 13% in the median and were mostly too high, most of all in the magnets Fe and FeSn, at 1.7 and 2.6 times the measured."}, "notes": ["BoltzTraP2 interpolated the bands from 5940 irreducible k-points. The sums over the Fermi surface are at 300 K, without spin–orbit coupling. The plasma frequency is Drude's, unscreened. All electrons are taken to have one mean free path λ, which isn't calculated. Correlations that make electrons heavier are left out."], "values": {"plasma_frequency_eV": 6.56, "rms_fermi_velocity_1e5_m_per_s": 10.2, "resistivity_times_mean_free_path_1e-16_ohm_m2": 12.4, "lowest_plasma_frequency_eV": 5.97, "highest_plasma_frequency_eV": 7.09, "resistivity_times_mean_free_path_along_best_axis_1e-16_ohm_m2": 11.4, "resistivity_times_mean_free_path_along_worst_axis_1e-16_ohm_m2": 14.4}, "structure": {"cell": {"a": 3.858, "b": 7.498, "c": 9.881}, "sites": [["Mg", "2a", 0, 0, 0], ["Zn", "4j", 0.5, 0, 0.2321], ["Ga", "2d", 0.5, 0, 0.5], ["Ga", "8l", 0, 0.1943, 0.3639]], "relaxed_in": "r²SCAN", "starting_structure": "a calculated one from the Alexandria database"}, "ground_state": {"method": "r²SCAN", "program": "dft", "energy_above_hull_meV_per_atom": 118, "magnetic_order": "none"}, "notes_on_the_results": {"notes": ["The plasma frequency is 7.09 eV along a, 6.56 along b and 5.97 along c, with a root mean square of 6.56. On their own k-mesh, these sums have 0.28 states per eV and atom at the Fermi level.", "The resistivity times λ is 11.4 × 10⁻¹⁶ Ω m² along a, 11.9 along b and 14.4 along c, with a harmonic mean of 12.4."]}, "run_times": {"this_property": ["r²SCAN single point with band energies (8 atoms, 320 k-points, bands at 98 k-points): 14 s on 4 vCPUs (AMD EPYC).", "r²SCAN single point with band energies, 10 runs (8 atoms, 320 k-points): from 10 s (bands at 320 k-points) to 28 s (bands at 1,976 k-points) on 16 vCPUs (AMD EPYC), summing to 2.9 min.", "BoltzTraP2, band interpolation and Boltzmann transport, 4 runs (8 atoms, 7 bands): from 9 s (268 irreducible k-points) to 26 s (1,976 irreducible k-points) on 4 vCPUs (AMD EPYC), summing to 60 s.", "BoltzTraP2, band interpolation and Boltzmann transport (8 atoms, 7 bands, 5,940 irreducible k-points): 2.2 min on 32 vCPUs (AMD EPYC).", "Together these used 2.0 vCPU-hours."]}}